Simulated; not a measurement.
{"material": "amorphous Sc₂O₃", "defect": "electrons trapped by the film itself, singly and as a closed-shell pair", "method": "These results are calculated by density functional theory, in the hybrid HSE06 unless a key names another functional. The film is modelled by 6 periodic cells, with no surface, which were chosen from 11 for a low energy and a wide gap. First the learned potential PET-MAD-S 1.6 quenched them from the melt at about 300 K/ps, with springs to keep hot anions from pairing. r²SCAN then aged each by keeping whichever of over 100 local disturbances lowered it, and r²SCAN+rVV10 relaxed it to zero stress. Plain r²SCAN then relaxed its atoms once more. Each site is one cell, with the deepest trap that was found in it at each charge. A pair can lie elsewhere than a single carrier, or switch several bonds, so U needn't be one trap's. Our plane-wave PAW DFT code relaxed each charge at fixed volume and spin, first in r²SCAN (500 eV) from distorted starts and from the neighbouring charges' structures, and then in HSE06 (450 eV) from the best of those, at Γ. Spin–orbit coupling and zero-point motion are left out. Charged cells have Kumagai and Oba's correction, and vertical levels that of Gake et al., both in our own code, with the film's dielectric constants from perturbation theory in r²SCAN, at Γ in one to three of its cells.", "known_error": "In our tests, mostly on vacancies, H and main-group guests in oxides and nitrides, a site's thermodynamic level in HSE06 moved by 0.05 eV in VASP at the same structures (root mean square), by 0.2 in a cell four times as large, and by 0.2 with 60% more starts, which moved a mean of six sites by 0.1. Most hardly moved, and a few by 1 eV or more. Those starts moved HSE06's vertical levels by 0.4 eV, and formation energies in both HSE06 and r²SCAN by 0.2, apart from two sites in Si₃N₄. Where we compared them, HSE06's gaps of such cells lay from about 1.5 eV under measured ones (SiO₂ and AlN) to about 1 over (Nb₂O₅), so whether a level near an edge is in a real film's gap isn't settled.", "check_against_measurements": "In HSE06, eleven vertical levels in amorphous oxides were 0.9 eV from measured absorption, photoemission and detrapping energies (root mean square), which misses our bar of 0.6, though an absorption also has the attraction that these leave out. The error in a change was 1.2 eV, against 2.1 for predicting none. HSE06's thermodynamic levels in two silicate glasses failed against redox potentials in melts: under 80% of pairs were in order, and changes were worse than predicting none. A melt compensates each charge and these cells don't, and the errors follow the defect's charge, by about 1 eV for each unit.", "definitions": "A level is the Fermi level at which two relaxed charges are equal in energy, whatever barrier lies between them. A vertical level keeps the atoms of its first charge, and has no attraction between electron and hole. Each method's edges are its own highest filled and lowest empty levels of the same cell with nothing added. They can be tail states, and they and the film's own traps can lie on the miscoordinated atoms that a fast quench leaves. U is the level at which a charge gains an electron less that at which it loses one. A carrier counts as spread if under about half of it lies in a sphere of 15 atoms' volume. So small a cell can't hold a shallow, hydrogen-like state. A state with no unpaired electron is spin-restricted. Each method has its own state of each charge, which is the lowest that it found, except that one with a spread carrier has to be 0.7 eV lower to count. Charges that weren't tried can be lower, as the film itself can trap further carriers. A bond is any contact within 0.45 Å of the covalent radii's sum that no third atom bridges at over 80°.", "charges_tried": ["0", "−1", "−2"], "sites": 6, "levels": [{"charges": "0/−1", "above_valence_edge_in_hse06_ev": {"mean": 4.99, "standard_deviation": 0.14, "sites": 6}, "below_conduction_edge_in_hse06_ev": {"mean": 0.5, "standard_deviation": 0.11, "sites": 6}, "above_valence_edge_by_site_in_hse06_ev": [5.02, 5.09, 4.75, 5.15, 4.96, 4.94], "above_valence_edge_in_r2scan_ev": {"mean": 4.07, "standard_deviation": 0.16, "sites": 6}}, {"charges": "−1/−2", "above_valence_edge_in_hse06_ev": {"mean": 5.36, "standard_deviation": 0.2, "sites": 6}, "below_conduction_edge_in_hse06_ev": {"mean": 0.13, "standard_deviation": 0.15, "sites": 6}, "above_valence_edge_by_site_in_hse06_ev": [5.42, 5.61, 5.03, 5.43, 5.42, 5.23], "above_valence_edge_in_r2scan_ev": {"mean": 4.38, "standard_deviation": 0.2, "sites": 6}, "notes_on_hse06": ["At 1 of the 6 sites it lies above the conduction edge, so charge −2 is at best metastable."]}, {"charges": "0/−2", "above_valence_edge_in_hse06_ev": {"mean": 5.17, "standard_deviation": 0.16, "sites": 6}, "below_conduction_edge_in_hse06_ev": {"mean": 0.31, "standard_deviation": 0.12, "sites": 6}, "above_valence_edge_by_site_in_hse06_ev": [5.22, 5.35, 4.89, 5.29, 5.19, 5.09], "above_valence_edge_in_r2scan_ev": {"mean": 4.22, "standard_deviation": 0.17, "sites": 6}}], "vertical_levels": [{"from_charge": "−1", "to_charge": "0", "above_valence_edge_in_hse06_ev": {"mean": 3.86, "standard_deviation": 0.22, "sites": 6}, "below_conduction_edge_in_hse06_ev": {"mean": 1.63, "standard_deviation": 0.23, "sites": 6}, "above_valence_edge_by_site_in_hse06_ev": [3.72, 3.93, 3.51, 4.11, 4.03, 3.86]}, {"from_charge": "−1", "to_charge": "−2", "above_valence_edge_in_hse06_ev": {"mean": 5.63, "sites": 1}, "below_conduction_edge_in_hse06_ev": {"mean": -0.32, "sites": 1}, "above_valence_edge_by_site_in_hse06_ev": [null, null, 5.63, null, null, null], "notes_on_hse06": ["At 5 of the 6 sites there is no value, as a carrier lay away from the defect, the orbital nearest the gap wasn't the defect's, the changed state wasn't found on it, or a calculation failed. The mean leaves such sites out.", "At 1 of the 6 sites it lies within the conduction band."]}, {"from_charge": "−2", "to_charge": "−1", "above_valence_edge_in_hse06_ev": {"mean": 4.6, "standard_deviation": 0.28, "sites": 6}, "below_conduction_edge_in_hse06_ev": {"mean": 0.88, "standard_deviation": 0.29, "sites": 6}, "above_valence_edge_by_site_in_hse06_ev": [4.49, 4.76, 4.23, 4.86, 4.9, 4.38]}], "u_by_charge_in_hse06_ev": {"−1": {"mean": 0.37, "standard_deviation": 0.1, "sites": 6}}, "states_in_hse06": [{"charge": "0", "sites_where_it_is_the_lowest_of_the_charges_tried_somewhere_in_the_gap": 6, "sites_by_unpaired_electrons": {"0": 6}}, {"charge": "−1", "sites_by_where_its_carriers_lie": {"bound": 6}, "sites_where_it_is_the_lowest_of_the_charges_tried_somewhere_in_the_gap": 6, "sites_by_unpaired_electrons": {"1": 6}, "sites_by_element_with_most_spin": {"Sc": 6}}, {"charge": "−2", "sites_by_where_its_carriers_lie": {"bound": 6}, "sites_where_it_is_the_lowest_of_the_charges_tried_somewhere_in_the_gap": 5, "sites_by_unpaired_electrons": {"0": 6}}], "film": {"cells": 6, "atoms_in_a_cell": {"O": 63, "Sc": 42}, "atoms_of_all_its_cells_by_number_of_bonds_in_r2scan": {"O": {"3": 54, "4": 289, "5": 35}, "Sc": {"5": 50, "6": 171, "7": 31}}, "density_in_r2scan_rvv10_g_per_cm3": 3.82, "static_dielectric_constant_in_r2scan": 20.23, "electronic_dielectric_constant_in_r2scan": 4.37, "gap_in_hse06_ev": 5.48, "gap_in_r2scan_ev": 4.2}, "run_times": ["a batch of r²SCAN relaxations in our DFT code, 46 runs (105 atoms): 13 to 507 s each on 16 vCPUs (AMD EPYC, Intel Xeon).", "a batch of HSE06 relaxations in our DFT code, 24 runs (105 atoms): 36 to 1,307 s each on 16 vCPUs (AMD EPYC).", "a batch of HSE06 single points in our DFT code, 6 runs (105 atoms): 89 to 116 s each on 16 vCPUs (AMD EPYC)."]}